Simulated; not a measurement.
{"formula": "RbCe2Br7", "space_group": "Cmmm", "property": "magnetic ground state among collinear orders", "method": {"name": "r²SCAN+U (U = 1 eV on Ce)", "program": "dft", "known_error": "On oxides and halides of Ce and uranium we have tested it on only two measured magnets, which are too few to give its error."}, "notes": ["The moments are spins alone, and a site's is that within a sphere whose radius is about 0.4 of its atom's shortest bond.", "The electrons with a U may settle in several states, and this is the lowest that a search found in this cell. The moment on Ce is the spin alone, without the orbital moment, which opposes the spin and is usually larger.", "In our tests on UO₂, CeO₂ and CeF₃, the gap in r²SCAN+U was about 1 to 3 eV too narrow (against the measured gaps in Chen and Kaltsoyannis, J. Phys. Chem. C 126, 11426, 2022; Lukens et al., Chemical Science, 2023; and Itoh et al., Journal of Luminescence, 2009)."], "caution": "Some of these results are doubtful; see the notes after them.", "values": {"magnetic_order": "antiferromagnetic", "kind_of_order_is_decided_in_this_method": false, "net_moment_μB_per_formula_unit": 0.0, "site_moments_μB": {"Ce": [1.0, -1.0]}, "list_of_orders": [{"order": "the ground state's order (spins opposed in all of the Ce–Ce pairs at 4.89 Å, all at 5.81 Å and all at 5.89 Å)", "energy_meV_per_magnetic_atom": -0.4}, {"order": "spins opposed in half of the Ce–Ce pairs at 4.89 Å, all at 5.81 Å and all at 5.89 Å", "energy_meV_per_magnetic_atom": -0.3}, {"order": "spins opposed in all of the Ce–Ce pairs at 4.89 Å, all at 5.81 Å and none at 5.89 Å", "energy_meV_per_magnetic_atom": -0.3}, {"order": "spins opposed in none of the Ce–Ce pairs at 4.89 Å, all at 5.81 Å and all at 5.89 Å", "energy_meV_per_magnetic_atom": -0.3}, {"order": "parallel spins", "energy_meV_per_magnetic_atom": 0}]}, "structure": {"cell": {"a": 9.309, "b": 14.766, "c": 5.807}, "sites": [["Rb", "2a", 0, 0, 0], ["Ce", "4j", 0, 0.3004, 0.5], ["Br", "2c", 0.5, 0, 0.5], ["Br", "4i", 0, 0.284, 0], ["Br", "8q", 0.1884, 0.136, 0.5]], "relaxed_in": "r²SCAN+U (U = 1 eV on Ce)", "starting_structure": "a calculated one from the Alexandria database"}, "ground_state": {"method": "r²SCAN+U", "program": "dft", "energy_above_hull_meV_per_atom": 50}, "notes_on_the_results": {"notes": ["By their coarse meshes of k-points, the list's energies can be several meV off.", "The lowest orders that were compared lie within 1 meV per magnetic atom of each other, so in this method the crystal would order only below about 10 K, if at all, unless other pairs of spins couple more strongly.", "The magnetic order is undecided, since the lowest states are too close to rank with confidence. One of them has a net moment of 2.0 μB per formula unit, and the values are for another. Spins are opposed in all of the Ce–Ce pairs at 4.89 Å and in all at 5.81 Å. The pairs that Br bridges at over 140° are Ce–Br–Ce at 5.81 Å (170°) and 5.89 Å (180°), all opposed.", "This is the lowest state found from 13 collinear starts. The list's distances and energies, per Ce, are from rougher runs with fewer k-points, on the structure relaxed from parallel spins. With the full k-points, and relaxed only where that promised a gain, this state lies 0.4 meV per Ce below parallel spins. Relaxing this order promised next to no gain, so its structure is the one to which the parallel start relaxed. The gap depends on the order: in r²SCAN+U and on the same k-points, another state, with a net moment of 2.0 μB per formula unit, has a gap that is 0.14 eV narrower. The list leaves out further states, from −0.3 up."]}}